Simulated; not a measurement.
{"formula": "LiTlPm2S4", "space_group": "Cmcm", "property": "relaxed structure and formation energy", "method": {"name": "r²SCAN+rVV10", "program": "our DFT code"}, "notes": ["A learned potential took the relaxation's first steps, and DFT finished it. No distortion of lower symmetry was looked for, except any that an order of spins or orbitals brings, so the crystal may be unstable against one.", "The values with spin–orbit coupling rest on a further run, with no atom moved. All the others leave it out. In our tests on six compounds, our DFT code and VASP differed by 0.01 eV per atom on average in the coupling's effect on the formation energy.", "The hull is built from a list of measured and predicted phases of these elements, in the same method. Most of those were relaxed by a learned potential and then loosely by DFT, which in a few left the potential's cell as it was.", "The density takes Pm's mass number as 145.", "A label such as S1 counts that element's sites, in the structure's order.", "Our list of phases has no other structure of this formula, so none was compared.", "Pm is calculated as trivalent, with its 4f electrons held in the core, so their moment and levels are left out. Its PAW file is pslibrary's, regenerated with an added f projector that was set by agreement with VASP.", "Holding 4f in the core leaves false steps in formation energy from one lanthanide to the next. The energy above the hull mostly cancels these steps. A frozen 4f shell overstates the lanthanides' contraction. In our r²SCAN tests against measured cells, insulators' volumes were typically 2% too large with Pr or Nd and 1 to 2% too small with Dy to Tm, against 0.5% too large with Y, La or Lu.", "Promethium has no stable isotope, so this crystal is radioactive.", "The gap in r²SCAN+rVV10 is typically 20 to 30% too narrow, by our tests.", "Its values with spin–orbit coupling are our DFT code's without it, plus the changes that VASP finds in r²SCAN, since our DFT code can't add it with our PAW files that hold 4f electrons in the core."], "values": {"formation_energy_eV_per_atom": -1.872, "energy_above_hull_meV_per_atom": 17, "band_gap_eV": 1.74, "gap_is_direct": false, "least_direct_gap_eV": 1.96, "density_g_per_cm3": 5.28, "volume_Å3_per_atom": 24.75, "magnetic_order_without_4f_moments": "none", "formation_energy_with_spin_orbit_eV_per_atom": -1.852, "band_gap_with_spin_orbit_eV": 1.72, "least_direct_gap_with_spin_orbit_eV": 1.95, "dimensions_of_bonding": 3, "is_polar": false, "nearest_neighbours_Å": {"Li–S": 2.36, "Pm–S": 2.79, "Tl–S": 3.16}, "neighbours": {"Li": "4 S (2 at 2.36 and 2 at 2.42 Å) [LiS₄ tetrahedron, angles 107 to 116°]", "Tl": "6 S (2 at 3.16 and 4 at 3.40 Å) [distorted TlS₆ trigonal prism; 2 more S at 3.81 Å]", "Pm": "6 S (3 at 2.79, 1 at 2.81 and 2 at 2.88 Å) [PmS₆ octahedron, angles 84 to 96°]", "S1": "4 Pm at 2.88 Å", "S2": "2 Li at 2.42 Å (116° apart), 2 Pm at 2.81 Å and 2 Tl at 3.16 Å", "S3": "1 Li at 2.36 Å, 3 Pm at 2.79 Å and 2 Tl at 3.40 Å"}, "shortest_distances_of_other_pairs_Å": {"Li–Pm": 3.41, "Li–Tl": 3.7}, "lowest_mixture_of_other_formulas": [{"formula": "TlPmS2", "space_group": "R-3m", "share_of_atoms": 0.5, "formation_energy_eV_per_atom": -1.695, "structure_is_by_analogy": true}, {"formula": "Pm2S3", "space_group": "Pnma", "share_of_atoms": 0.312, "formation_energy_eV_per_atom": -2.428, "structure_is_by_analogy": true}, {"formula": "Li2S", "space_group": "Fm-3m", "share_of_atoms": 0.188, "formation_energy_eV_per_atom": -1.511, "structure_is_from": "the Materials Project"}], "energy_above_that_mixture_meV_per_atom": 17}, "structure": {"cell": {"a": 4.097, "b": 13.631, "c": 14.183}, "sites": [["Li", "4c", 0, 0.1695, 0.25], ["Tl", "4c", 0, 0.8982, 0.25], ["Pm", "8f", 0, 0.3659, 0.5605], ["S", "4a", 0, 0, 0], ["S", "4c", 0, 0.5751, 0.25], ["S", "8f", 0, 0.2631, 0.1097]], "relaxed_in": "r²SCAN+rVV10", "before_relaxation": {"source": "a calculated one from the Alexandria database", "space_group": "Cmcm", "cell": {"a": 4.124, "b": 13.788, "c": 14.296}, "sites": [["Li", "4c", 0, 0.1706, 0.25], ["Tl", "4c", 0, 0.901, 0.25], ["Pm", "8f", 0, 0.3659, 0.5602], ["S", "4a", 0, 0, 0], ["S", "4c", 0, 0.5769, 0.25], ["S", "8f", 0, 0.2612, 0.108]]}}, "notes_on_the_results": {"notes": ["Through its 4 S, Li shares edges with 3 Tl and 4 Pm, and corners with 2 Li (Li–S–Li 116°), 2 Tl and 2 Pm. Through its 6 S, Tl shares faces with 2 Tl, edges with 3 Li and 2 Pm, and corners with 2 Li and 12 Pm. Through its 6 S, Pm shares edges with 2 Li, 1 Tl and 5 Pm, and corners with 1 Li, 6 Tl and 3 Pm (Pm–S–Pm 147 to 180°).", "The formation energy is relative to bcc Li, hcp Tl, double hcp Pm and orthorhombic S₈.", "No moments survive from a start with parallel spins.", "The band gap is indirect, from Γ to the zone-boundary point k = (0, 1, 0). The least direct gap lies at a point near k = (0, 0.78, 0). Here k is in the reciprocal axes of the conventional cell.", "In VASP's r²SCAN, the gap with spin–orbit coupling is 1.77 eV, against 1.78 eV without it."], "on_the_method": {"known_error": "On compounds with a large volume per atom in our tests, it missed measured formation enthalpies by 0.06 eV per atom and volumes by 1.7% on average. Its competing phases and elements may have used any of our builds. Put on one zero, their energies agreed within 0.13 meV per atom in nine of ten, but about one magnetic run in fifty ended in another state."}}, "run_times": {"relaxation_and_ground_state": ["The learned potential PET-OMat, first guess at the structure, which DFT may not use (16 atoms): 7 s on 4 vCPUs (AMD EPYC).", "Our DFT code, r²SCAN+rVV10 single point (16 atoms, 24 k-points, spin-polarised): 32 s on 4 vCPUs (Intel Xeon).", "Our DFT code, r²SCAN+rVV10 relaxation, 2 runs (16 atoms): 8 s (96 k-points, 2 steps) and 17 s (24 k-points, 7 steps) on 16 vCPUs (Intel Xeon).", "Our DFT code, r²SCAN+rVV10 single point with band energies, 2 runs (16 atoms, 24 k-points): 7 s (bands at 21 k-points) and 11 s (bands at 60 k-points) on 16 vCPUs (Intel Xeon)."]}}